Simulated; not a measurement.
{"formula": "Sc3Ni2PdSn3", "space_group": "P-62m", "property": "optical response and colour of a metal", "method": {"name": "r²SCAN", "program": "dft", "known_error": "In our tests on 21 metals, its reflectance near 633 nm missed the measured one by 4 percentage points in the median, but by 19 to 28 in copper, TiN and AuAl₂, and in an earlier test by 38 in VN."}, "notes": ["The spectrum is that of independent particles, without local fields or spin–orbit coupling. The free electrons' damping isn't calculated, but taken as 0.1 eV. The transitions between bands are smeared by 0.1 eV, and their lifetimes, which would smooth peaks and dips, are left out.", "A reflectance is a flat surface's at normal incidence, and the colour is that of its mirror reflection in daylight. They and ε are means over polarisations. The film is free-standing and has that mean ε, and the sunlight is AM1.5G. The sphere is far smaller than the wavelength, and a value for a range is a mean over photon energy. The dip is the lowest clear local minimum from 390 to 750 nm, and its place is only rough.", "The lowest plasmon is taken as the first energy at which ε₁ rises through zero with an ε₂ under 2, or under 5 if that zero is sharp. The strongest peak of energy loss can lie far higher. Over 8 eV ε₁ often grazes zero, so the plasmon can be many eV wide, and another zero could have counted. Its energy hasn't been tested against measurement."], "caution": "Some of these results are doubtful; see the notes after them.", "structure": {"cell": {"a": 7.274, "c": 3.599}, "sites": [["Sc", "3f", 0.396, 0, 0], ["Ni", "2d", "1/3", "2/3", 0.5], ["Pd", "1a", 0, 0, 0], ["Sn", "3g", 0.7179, 0, 0.5]], "relaxed_in": "r²SCAN", "starting_structure": "a calculated one from the Open Quantum Materials Database"}, "values": {"unscreened_plasma_energy_of_free_electrons_eV": 2.89, "least_unscreened_plasma_energy_over_polarisations_eV": 0.97, "polarisation_of_plasmon_and_onset": "along c", "lowest_plasmon_eV": 14.62, "interband_onset_eV": null, "reflectance_percent": {"450 nm": 50, "550 nm": 52, "633 nm": 52, "650 nm": 52}, "permittivity_at_633_nm": {"ε1": 7.2, "ε2": 26}, "dip_in_reflectance": {"wavelength_nm": 570, "reflectance_percent": 51}, "interband_ε2": {"0.5 eV": 1.6, "0.75 eV": 12, "1 eV": 41, "1.25 eV": 27, "1.5 eV": 23, "2 eV": 25, "3 eV": 15, "5 eV": 9.5}, "colour_CIELAB": {"L*": 78, "a*": -3, "b*": 2, "C*": 4}, "sunlight_absorbed_by_an_opaque_piece_percent": 45, "daylight_through_a_10_nm_film_percent": 19, "width_of_hyperbolic_range_eV": 0.32, "absorption_of_a_small_sphere_in_water_um2_per_um3": {"400 to 700 nm": 13, "700 to 1350 nm": 3.9}, "mean_interband_ε2_from_800_to_2500_nm": 23}, "ground_state": {"method": "r²SCAN", "program": "dft", "energy_above_hull_meV_per_atom": 45, "magnetic_order": "none"}, "notes_on_the_results": {"notes": ["The free electrons' plasma energy is 2.89 eV (1.0 across c and 4.8 along c). The plasmon is given for light polarised along c, where the crystal conducts best. That polarisation's ε₁ first rises through zero at 0.68 eV, but with an ε₂ of 10 that is too damped to count as a plasmon. The lowest zero that is sharp, or has little loss, is the plasmon at 14.62 eV.", "Up to 8 eV, the mean ε₂ of the transitions between bands has a local peak of 43 at 1.0 eV. For light polarised along c, the ε₂ of the transitions between bands is already over 1 at 0.3 eV, the lowest energy that is looked at, so no onset is given. A clear window, in which it stays under 1 just above the plasmon, is looked for only where the plasmon lies under 5 eV.", "At 633 nm, by axis, ε is 9.4 + 33i across c and 2.8 + 11i along c. Depending on the polarisation, it reflects 58% across c and 39% along c, a contrast of 19 points.", "The absorption of a small sphere of it in water has no strong, clear peak between 0.5 and 5 eV, but rises to 55 μm² per μm³ by 5 eV. The sphere's plasmon needs ε₁ near −3.5 and a small ε₂.", "From 0.31 eV to 0.63 eV the crystal is hyperbolic: ε₁ is negative for one polarisation and positive for another, and in both larger in size than ε₂. The loss matters least at 0.44 eV, where ε is 24 + 3.9i across c and −80 + 27i along c. Its lower end is set by the positive ε₁, and just beyond it ε is 17 + 17i across c. Its upper end is set by the negative ε₁, and just beyond it ε is −10 + 11i along c.", "Its free electrons move almost only along one direction. Such a metal often opens a gap by a Peierls distortion, which needs a larger cell or less symmetry than the relaxation allows."]}, "run_times": {"this_property": ["r²SCAN single point with independent-particle optics (9 atoms, 432 k-points, 145 bands, k·p interpolation between the k-points): 1.7 min on 4 vCPUs (AMD EPYC)."]}}